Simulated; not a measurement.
{"formula": "GaTe", "space_group": "Fm-3m", "property": "orbital make-up of the electronic states", "method": {"name": "r²SCAN, with Löwdin's projections of the states", "program": "our DFT code", "known_error": "In our tests on 61 crystals, our DFT code and VASP agreed within 0.05 eV on a centre and 1 point on a share nine times in ten, but another choice of orbitals often changes a share by 10 to 60% of itself, and typically moves a centre by 0.1 eV, or by 0.3 for an early metal's d and 0.7 for a metal's p."}, "notes": ["Our DFT code projects the states on free atoms' orbitals, made orthogonal by Löwdin's method, and our own script averages over energy, so counts and shares are approximate.", "A shell's centre is the mean energy of the middle 80% of its filled states, over all its element's atoms, and its marks are the means around their 10% and 90% points. Its count includes its share of the bonds, so a formally empty shell has one too.", "Energies are from the Fermi level, and states are counted down to −17 eV. A shell may have gaps between its marks, so its centre is a mean and needn't be a level. Weight in a distant band can pull a mark far out, and the centre too.", "Densities of states are of both spins, and are converged to about 5%, except beside narrow peaks and in dips. Those at the Fermi level are averaged over about 0.1 eV, so beside a steep edge they take in its tail.", "The rest of the states lies in shells that aren't named, such as most elements' outer s, or in no orbital, as between the atoms.", "These states are calculated without spin–orbit coupling, which would split Te 5p."], "caution": "The crystal's structure or ground state is in some doubt; see the notes after the results.", "structure": {"cell": {"a": 5.859}, "sites": [["Ga", "4a", 0, 0, 0], ["Te", "4b", 0.5, 0.5, 0.5]], "relaxed_in": "r²SCAN", "starting_structure": "a calculated one from the Materials Cloud three-dimensional crystals database, as copied in the data set Massive Atomic Diversity"}, "values": {"filled_shells": {"Ga 4s": {"electrons_per_atom": 1.5, "centre_eV": -5.51, "lower_mark_eV": -9.5, "upper_mark_eV": -0.9}, "Ga 4p": {"electrons_per_atom": 1.7, "centre_eV": null, "lower_mark_eV": null, "upper_mark_eV": -1.2}, "Te 5s": {"electrons_per_atom": 1.7, "centre_eV": -11.6, "lower_mark_eV": -12.9, "upper_mark_eV": -6.9}, "Te 5p": {"electrons_per_atom": 4.1, "centre_eV": -3.38, "lower_mark_eV": -6.8, "upper_mark_eV": -1.2}}, "states_at_the_fermi_level_per_eV_per_atom": 0.37, "mean_states_per_eV_per_atom_in_ranges_from_the_fermi_level": {"−1.5 to 0 eV": 0.36, "−0.3 to 0 eV": 0.34, "0 to 0.3 eV": 0.51, "0 to 1.5 eV": 0.33}, "shares_at_the_fermi_level_percent": {"Te 5p": 42, "Ga 4s": 32, "Ga 4p": 21, "Te 5s": 2, "the rest": 3}, "states_at_the_fermi_level_per_eV_per_atom_of_its_element": {"Ga 4s": 0.24, "Ga 4p": 0.16, "Te 5s": 0.017, "Te 5p": 0.31}}, "ground_state": {"method": "r²SCAN", "program": "our DFT code", "energy_above_hull_meV_per_atom": 229, "magnetic_order": "none"}, "notes_on_the_results": {"notes": ["Part of Ga 4p lies far down, among the s bands, which pull its lower mark down to −12.1 eV, and can pull its centre too, which comes out at −4.92 eV, so neither is given as a value.", "Within 1.5 eV of the Fermi level the density of states, per eV and atom and averaged over about 0.1 eV, is highest (0.71) at −1.40 eV. Within 1.5 eV of the Fermi level it is lowest (0.042) at the upper end of that range.", "The remaining notes are on the crystal's structure and ground state.", "The crystal lies 229 meV per atom above another structure of this formula, a measured one (COD 2107252) in space group C2/m."]}, "run_times": {"this_property": ["Our DFT code, r²SCAN single point with density of states (2 atoms, 11×11×11 k-mesh, 19×19×19 k-mesh for the density of states): 5 s on 4 vCPUs (AMD EPYC)."]}}